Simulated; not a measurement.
{"step": "SiH3CH3* → CH3* + SiH3*", "covered_by": "iPr-amd*, 2 in the cell, or 1.3 a nm²", "abbreviations": {"iPr-amd": "N,N'-diisopropylacetamidinate, C8H17N2"}, "face": "CoSi(100)", "about": "Part of a network of reactions for the thermal atomic layer deposition of CoSi on itself. The slab was cut from the crystal at rev-vdW-DF2's lattice (a = 4.419 Å), and is 7.5 Å thick, with its lowest 50% of atoms held and Co and Si outermost. In rev-vdW-DF2 it had the lowest surface energy, by only 1 to 3%, of 29 endings of 6 low-index faces that aren't polar, each in its smallest cell, at chemical potentials midway between those of the film's equilibria with its two neighbouring solids. In rev-vdW-DF2's tests of this slab with Cl, CO and an adatom, a finer k-mesh than the energies' moved an energy of adsorption by up to 0.008 eV (0.5%), a wider cell (where the site was the same) by 0.005 eV (0.3%), and more held layers by 0.01 eV (0.7%), where the percentages are of those energies' mean size. The clean slab has no moment in rev-vdW-DF2, but r²SCAN+rVV10 has a magnetic state that is 20 meV an atom lower, which isn't used.", "method": "Plane-wave PAW DFT in our DFT code. rev-vdW-DF2 made the structures and vibrations, from starts that learned potentials proposed, and r²SCAN+rVV10, optB88-vdW and RPBE are single points on those structures. optB88-vdW is close kin to rev-vdW-DF2, so their agreement shows little. RPBE has no dispersion, so it binds large fragments too weakly, to the slab and to each other. A star marks what is adsorbed. Energies are electronic, with no zero-point energy unless they say so. PET-MAD ran with D3 dispersion. The slab is Co64Si64, with its lowest 64 atoms held, in a cell of 1.56 nm² by 25 Å, with a dipole correction. Its k-mesh is 2×2 shifted for structures and 2×2 shifted for energies, which are extrapolated from a Gaussian smearing of 0.2 eV. Each energy had a search for lower electronic states. rev-vdW-DF2's also tested for a magnet, and the other methods have spin only where it found one. In a bond or a structure the slab's atoms are marked (s) and the layer's (l), and z is from the slab's highest atom under the layer alone. Atoms count as bonded within 1.22 times the sum of their covalent radii plus 0.1 Å, and hollows of different stacking aren't told apart. Wavenumbers are with the slab held still, so by the reduced mass the stretch of a bond to one of its atoms is too low, by up to about half where that atom is much the lighter. The layer is held still too, so the stretch of a heavy atom's bond to one of its light atoms can be several times too low. The layer's copies are spectators, and whatever the equation names is added to them. Every structure has that same count, which stay whole on the slab but are arranged anew, and its energy is taken against the layer alone, as its own search arranged it, which needn't be the lowest way. What is added can squeeze the spectators into the rest of a small cell, which can cost more than on a wide face at this coverage. Only a metal atom that is added, bare or in a complex, may bond to spectators, and not if one of its ligands is their like. Any other bond to one counts as another species, and so as another step. Whether such a layer would form, or last at a process's temperature, isn't tested here. Each reactant and product is at its lowest found, in a cell of its own with the whole layer. But SiH3CH3* was sought by landing the free molecule, so a lower form may lie behind a barrier. A path may pass through such a form, and the values still count from the given one.", "the_layer_alone_in_rev-vdW-DF2": {"copies_by_their_bonds": {"N to 1 Co; N to 1 Si": 2}}, "search": "The learned potential PET-MAD began 36 scans and 80 guesses with the bonds half made, tried tops in 144 further arrangements of the spectators, and refined the lowest. DFT tried 3 of its lowest paths, and a lower one may exist. Moves between sites, of the spectators too, are taken to be faster than the step.", "known_errors": ["Against 15 barriers of small molecules on Ru, Rh, Ir and NiAl, derived from measurements (three are those of functionals that match molecular beams, one of them RPBE), the mean absolute error was 0.41 eV (46% of the mean size) in rev-vdW-DF2, 0.50 (55%) in r²SCAN+rVV10, 0.35 (39%) in optB88-vdW and 0.16 (18%) in RPBE. On average rev-vdW-DF2 put the 7 from the gas 0.56 eV (77%) too low, the 5 splittings on the surface 0.29 eV (31%) too low and the 3 recombinations 0.28 eV (22%) too high. In rev-vdW-DF2, 29 differences between them of over 0.2 eV (0.87 on average) were 58% off, and 86% had the right sign. So rev-vdW-DF2 missed our pass mark (0.2 eV and 25%, with differences under 50% off and 85% right in sign). RPBE met it. Trends between faces are barely tested. No measured case had a halogen, a precursor or a large ligand, or was on Mo or a silicide.", "That check is of clean faces. Among spectators only two values were checked, water's binding among O on Ru and CO's barrier to burning among O on Rh (with 0.44 of a layer, against the measured 0.5), and the mean absolute error was 0.18 eV (20% of the mean size) in rev-vdW-DF2, 0.33 (37%) in r²SCAN+rVV10, 0.18 (21%) in optB88-vdW and 0.27 (30%) in RPBE. These are too few for a pass.", "A lower arrangement may exist. A fragment that is no step's reactant has seldom had such a start.", "Of 161 random states and tops on covered faces, a search twice as long from another seed found one lower by over 0.1 eV for 29 (18%), by 1.12 eV at most, and only a higher one for 25. It found one for 1 of the 2 that had none.", "In 14 random cases with no spin in the narrower cells, VASP's r²SCAN+rVV10 gave the saddles' heights over their two ends within 0.008 eV of this program's on average (1.0% of their mean size), and 0.04 eV at worst."], "outcome": "The top is a saddle that was converged on DFT's forces, with a negative curvature along its mode. DFT relaxations from its two sides gave the structures before and after it. Those could stop at 0.05 eV/Å, so either may be a shelf and no true minimum. The C–Si distance is already 2.56 Å in the minimum before this saddle, which is past what counts as a bond. DFT also followed that first stretch, and its top lies 0.01 eV lower in rev-vdW-DF2.", "top_above_the_reactants_eV": {"covered": {"rev-vdW-DF2": 1.01, "r²SCAN+rVV10": 1.05, "optB88-vdW": 1.07, "RPBE": 1.21, "range": "0.20 eV, 18% of their mean size (0.06 eV without RPBE)"}, "clean": {"rev-vdW-DF2": 0.88, "r²SCAN+rVV10": 1.0, "optB88-vdW": 0.85, "RPBE": 1.07}}, "top_above_the_free_molecule_eV": {"covered": {"rev-vdW-DF2": -0.12, "r²SCAN+rVV10": -0.34, "optB88-vdW": 0.0, "RPBE": 1.19, "range": "1.53 eV, 371% of their mean size (0.34 eV without RPBE)", "signs": "differ, but only by RPBE's"}, "clean": {"rev-vdW-DF2": -0.34, "r²SCAN+rVV10": -0.47, "optB88-vdW": -0.26, "RPBE": 0.55}}, "top_above_the_products_eV": {"covered": {"rev-vdW-DF2": 1.2, "r²SCAN+rVV10": 1.33, "optB88-vdW": 1.16, "RPBE": 1.28, "range": "0.17 eV, 14% of their mean size (0.17 eV without RPBE)"}, "clean": {"rev-vdW-DF2": 0.95, "r²SCAN+rVV10": 1.16, "optB88-vdW": 0.83, "RPBE": 0.94}}, "reaction_energy_eV": {"covered": {"rev-vdW-DF2": -0.19, "r²SCAN+rVV10": -0.27, "optB88-vdW": -0.09, "RPBE": -0.06, "range": "0.21 eV, 138% of their mean size (0.18 eV without RPBE)", "signs": "agree"}, "clean": {"rev-vdW-DF2": -0.07, "r²SCAN+rVV10": -0.16, "optB88-vdW": 0.02, "RPBE": 0.13}}, "rise_of_the_top_from_the_clean_face_eV": {"rev-vdW-DF2": 0.22, "r²SCAN+rVV10": 0.14, "optB88-vdW": 0.26, "RPBE": 0.65, "range": "0.51 eV, 161% of their mean size (0.12 eV without RPBE)", "signs": "agree"}, "entrance": "PET-MAD pressed the molecule through the layer onto the slab and lifted it off in several ways, and DFT relaxed only the highest point of the lowest one or two, with the height of its centre held and springs that keep its bonds from stretching far, which can raise it. A point whose layer then moved by over 0.8 Å is passed over, so the easiest way in may be lower. It lay 5.7 Å from the slab, and at -0.14 eV against the free molecule in rev-vdW-DF2. So no clear barrier over the gas was seen, but the potential may hide one further in. The layer moved by up to 0.4 Å in that relaxation, so a point further in may lie higher.", "rates": {"about": "By transition-state theory, at kT/h over the highest in free energy of the top and the two sides, with no tunnelling, diffusion or count of equivalent paths. Where two fragments meet, a constant is per site, and is to be multiplied by both coverages. The adsorbate's atoms vibrate harmonically on a rigid slab, with imaginary modes and those under 50 cm⁻¹ raised to that, which understates the entropy of what is loosely bound. They leave out the layer's own vibrations and the entropy of its arrangements.", "°C": [200, 300, 400], "forward": {"rev-vdW-DF2_zero_point_change_to_the_top_eV": -0.05, "rev-vdW-DF2_prefactor_over_the_top_at_300_°C_per_s": "1.3e+12", "log10_rate_constant_per_s": {"rev-vdW-DF2": [1.9, 3.7, 4.9], "r²SCAN+rVV10": [1.4, 3.3, 4.6], "optB88-vdW": [1.2, 3.1, 4.5], "RPBE": [-0.3, 1.9, 3.4], "range": [2.2, 1.8, 1.5], "range_without_RPBE": [0.7, 0.6, 0.4]}}, "backward": {"rev-vdW-DF2_zero_point_change_to_the_top_eV": -0.01, "rev-vdW-DF2_prefactor_over_the_top_at_300_°C_per_s": "4.5e+12", "log10_rate_constant_per_s": {"rev-vdW-DF2": [0.0, 2.2, 3.8], "r²SCAN+rVV10": [-1.4, 1.1, 2.8], "optB88-vdW": [0.4, 2.6, 4.1], "RPBE": [-0.8, 1.5, 3.2], "range": [1.8, 1.5, 1.3], "range_without_RPBE": [1.8, 1.5, 1.3]}}, "from_the_gas": {"about": "Of an ideal gas that is trapped at every collision, and then either leaves or takes this step, on 15 sites a nm². It assumes a free way to where the path begins, which may be a ready hole in the layer, so the real chance may be orders of magnitude lower.", "collisions_per_site_and_s_at_10_Pa": [12000.0, 11000.0, 10000.0], "log10_chance_per_collision_if_the_way_in_is_free": {"rev-vdW-DF2": [-3.4, -3.6, -3.7], "r²SCAN+rVV10": [-1.1, -1.7, -2.0], "optB88-vdW": [-4.7, -4.6, -4.6], "RPBE": [-17.3, -15.1, -13.5], "range": [16.2, 13.4, 11.5], "range_without_RPBE": [3.6, 2.9, 2.6]}}}, "in_rev-vdW-DF2": {"apart": {"SiH3CH3*": "Si to 1 Co and 1 Si; H to 1 Co; H to 1 Si", "CH3*": "C to 1 Co and 1 Si; H to 1 Co", "SiH3*": "Si to 2 Co and 2 Si; H to 1 Co"}, "along_the_path": {"before": {"eV_against_the_top_on_the_structures_mesh": -0.04, "parting_C1–Si5_Å": 2.56, "bonded": "C to 1 Co and 1 Si; H to 1 Co (×2); Si to 1 Co and 1 Si"}, "top": {"eV_against_the_top_on_the_structures_mesh": 0.0, "parting_C1–Si5_Å": 2.82, "bonded": "C to 1 Co and 1 Si; H to 1 Co (×2); Si to 1 Co and 1 Si"}, "after": {"eV_against_the_top_on_the_structures_mesh": -1.0, "parting_C1–Si5_Å": 3.33, "bonded": "C to 1 Co and 1 Si; H to 1 Co (×2); Si to 2 Co and 2 Si"}}, "at_the_top": {"bonds_to_the_slab_Å": {"C1–Si(s)": [2.0], "C1–Co(s)": [2.17], "H2–Co(s)": [1.69], "Si5–Co(s)": [2.14], "Si5–Si(s)": [2.65], "H6–Co(s)": [1.59]}, "own_bonds_Å": {"C1–H2": 1.18, "C1–H3": 1.1, "C1–H4": 1.1, "Si5–H6": 1.67, "Si5–H7": 1.5, "Si5–H8": 1.5}, "bader_charge_e": -0.51, "bader_charges_e": {"C1": -0.67, "H2": -0.01, "H3": -0.0, "H4": 0.03, "Si5": 1.9, "H6": -0.45, "H7": -0.66, "H8": -0.66}, "work_function_eV": {"the_layer_alone": 3.44, "with_it": 3.29}, "wavenumbers_cm-1": "105i 140 166 267 313 339 386 425 463 557 672 687 844 957 1115 1222 1328 1527 1646 2076 2107 2115 2921 2984", "to_the_nearest_spectators_Å": ["H6–H(l) 2.15", "H7–H(l) 2.26"], "structure_Å": "C1 0.00 0.00 1.60; H2 0.98 -0.65 1.47; H3 0.32 0.70 2.40; H4 -0.69 -0.74 2.03; Si5 -0.84 2.69 1.76; H6 -2.12 3.67 1.33; H7 -1.36 2.05 3.02; H8 0.37 3.45 2.21; Si(s) -0.90 0.73 -0.03; Co(s) 1.22 -0.29 -0.16; Co(s) -1.90 2.97 -0.08; H(l) -3.14 5.52 1.73; H(l) -3.41 1.20 3.44"}}, "notes": ["Some of the clean face's values are from a cell of another width.", "On the clean face, the C–Si distance is already 2.66 Å in the minimum before the saddle, which is past what counts as a bond."], "doubts": ["Some of these results are doubtful; see the notes after them."], "notes_on_the_results": {"doubts": ["On PET-MAD 12 of 56 starts of SiH3CH3* broke up, so it may split where it reaches the slab, as most of those starts put it in a ready hole in the layer. Its state is only the lowest that stayed whole.", "On PET-MAD 10 of 40 starts of SiH3CH3* on the clean face broke up, so it may split as it lands. Its state is only the lowest that stayed whole."]}, "run_times": ["a search for a fragment's layers with the learned potential PET-MAD (236 atoms): 4,004 s on 16 vCPUs (AMD EPYC).", "anneals by molecular dynamics, and relaxations with a learned potential, and not DFT (182 atoms): 47 s on one shared H100.", "relaxations with a learned potential, and not DFT (182 atoms): 3 s on one shared H100.", "rev-vdW-DF2 relaxation of a slab in our DFT code, 4 runs (182 atoms): 355 to 525 s each on 16 vCPUs (AMD EPYC).", "rev-vdW-DF2 single point on a slab in our DFT code, with a search for lower electronic states, 3 runs (182 to 190 atoms): 168 to 2,221 s each on 16 vCPUs (AMD EPYC, Intel Xeon).", "a search for a fragment's poses with the learned potential PET-MAD (136 atoms): 539 s on 16 vCPUs (Intel Xeon).", "a search for a step's saddles with the learned potential PET-MAD, 2 runs (136 to 190 atoms): 3,125 to 15,081 s each on 16 vCPUs (AMD EPYC, Intel Xeon).", "a search for a fragment's poses among spectators with the learned potential PET-MAD (190 atoms): 2,142 s on 16 vCPUs (AMD EPYC).", "rev-vdW-DF2 search for a saddle and its ends in our DFT code, with the learned potential PET-MAD choosing the steps, 2 runs (190 atoms): 1,828 to 4,013 s each on 16 vCPUs (AMD EPYC).", "r²SCAN+rVV10 single point on a slab in our DFT code, with a search for lower electronic states, 2 runs (182 to 190 atoms): 472 to 516 s each on 16 vCPUs (AMD EPYC, Intel Xeon).", "optB88-vdW single point on a slab in our DFT code, with a search for lower electronic states, 2 runs (182 to 190 atoms): 59 to 71 s each on 16 vCPUs (AMD EPYC).", "RPBE single point on a slab in our DFT code, with a search for lower electronic states, 2 runs (182 to 190 atoms): 44 to 135 s each on 16 vCPUs (AMD EPYC, Intel Xeon).", "rev-vdW-DF2 force constants of an adsorbate by finite differences in our DFT code, 2 runs (190 atoms): 939 to 1,139 s each on 16 vCPUs (Intel Xeon)."]}